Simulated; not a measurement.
{"property": "core-level binding energies and their shifts (XPS)", "surface": "α-cristobalite SiO₂(101) with 4.9 single silanols per nm²", "species": "Al(OEt)3 (triethoxoaluminium), adsorbed whole. Its Al is bonded to 1 O of the surface. It accepts 2 hydrogen bonds.", "structure_from": "r²SCAN+rVV10 in our DFT code relaxed it, after a search with a learned potential. It's the lowest structure found in which the adsorbate stays whole, and its reactions, which may lead lower, weren't searched for. In that functional it lies at -2.16 eV from the clean slab and the free adsorbate.", "series": ["Core levels after adsorption of compounds of Al on α-cristobalite SiO₂(101) with 4.9 single silanols per nm², changing the ligands", "Core levels after adsorption of the compounds M(OEt)3 on α-cristobalite SiO₂(101) with 4.9 single silanols per nm², changing the central atom M", "Core levels after adsorption of Al(OEt)3 on the metals, nitrides and oxides that meet in selective deposition, changing the surface"], "slab": "The slab was cut from the bulk crystal, with two sheets of tetrahedra. Its lowest layers are held at the bulk's places, and their cut bonds are capped with H. Its top was annealed with the learned potential PET-MAD-S 1.6, and r²SCAN+rVV10 then chose among several forms. Here its cell has 67 O, 32 Si, 31 H, Al and 6 C in all, on 1.63 nm², which makes 0.61 of the added species per nm².", "definition": "A binding energy is the energy that takes one electron out of that atom's core shell, with the other electrons relaxed and the nuclei held, as in the main line of an X-ray photoelectron spectrum (XPS). It counts from the clean face's vacuum level, with the substrate's own lines held where they are on the clean face, as spectra are aligned in practice. A measured spectrum counts from the sample's Fermi level, and so lies several eV lower, so it's the distances between the lines here, the substrate's included, that compare with one. A shift is this line less the other, so that a positive one is a higher binding energy. Its initial-state part is the change in the depth of the shell's Kohn–Sham level without a hole, and its final-state part is the rest, which is negative where the hole is better screened. Satellites, multiplets and vibrations are left out.", "method": "Plane-wave PAW DFT in VASP 6.6.1, in r²SCAN, HSE06 and PBEsol, all on that one structure, with a cutoff of 450 eV, real-space projectors, Gaussian smearing of 0.05 eV, the Γ point, and the Coulomb kernel cut off across the vacuum. The PAW files are O, Si_GW, H, Al_GW and C. Each energy is the difference of two self-consistent total energies, with and without the hole (ΔSCF). The hole is spherical and has no spin, and the rest of the core is frozen. The runs have no spin. The electron leaves the slab. Our own classical correction turns the thin slab, with a hole in every cell, into a thick solid with one hole. It treats the hole as a charge in a layered dielectric (after Komsa and Pasquarello, Phys. Rev. Lett. 110, 095505, 2013), whose permittivity is the slab's own answer to a field in r²SCAN. With a hole the bands' fillings are held, with few or no empty bands, so VASP's warnings of too few bands and of their order are expected. The energy is minimised until a step gains under 3 meV, or for at most 16 steps (twice, if those still gain over 30), in PBEsol from the ground state's orbitals, and then in each other functional from the last one's. That aims at the state which grows out of the ground state, though where the hole pulls an empty level down, electrons can drift into it. Charges are Bader's, from critic2, and count the hole's own. They're only a rough guide to a shift, since a hole makes its atom's basin swell, and the border between two atoms of one element moves easily. So a species' gain of Bader electrons overstates what the hole draws from the slab, most of all where its atom is bonded to the surface. A bond here is a distance within about 0.4 Å of the sum of two covalent radii.", "scale": "The calculation gives only differences, so each functional is made to match one measured line of each element, which no shift depends on: Al 2p3/2 at 72.7 eV from the Fermi level in aluminium (as given by Preobrajenski et al., 2021), with HSE06 made to match r²SCAN on AlCl3 gas instead; O 1s at 539.9 eV in H2O gas (as given by Ozaki et al., 2016); C 1s at 290.84 eV in CH4 gas (as given by Wang and Chong, 2025); Si 2p3/2 at 107.1 eV in SiH4 gas (our estimate from the 107.3 eV that Ozaki et al., 2016 give for Si 2p, which we take for the doublet's centre). ", "known_errors": "Our lab check was on OH, water and small molecules on oxides, half of them on TiO₂. r²SCAN missed 14 measured shifts between two lines of one element in one sample by 0.30 eV on average, or 11% of their mean size (HSE06 by 0.31 eV and PBEsol by 0.29 eV), and by 1.1 at most, and had the right sign in 14 of the 14 of 0.2 eV or more. It missed 4 distances between lines of unlike elements by 0.34 eV on average, or 0.16% (HSE06 by 0.26 eV and PBEsol by 0.53 eV), and by 0.5 at most. That met our own marks. It had no case like this one, with such a species on this sort of substrate, so these values' errors may be larger. The scale of Al is set in a metallic crystal, and carries over to other materials less well. On such scales r²SCAN's binding energies of gases were off from measurements by -0.1 to +0.1 eV for Sn, -1.2 to -0.3 eV for Ti, -1.1 to -0.3 eV for Cr, +0.3 to +0.4 eV for Fe and +0.2 to +0.9 eV for Co (at most 0.3%), and no other element was tested. A distance between such a line and another element's has that error too, and shifts between like compounds should be surer. On the molecules by which we chose the PAW files, r²SCAN's shifts differed on average from those of all-electron PySCF, whose whole core relaxes, by 0.15 eV for Al (6%; 6 molecules; 0.09 eV in the final-state part alone), 0.03 eV for O (2%; 8 molecules; 0.05 eV in the final-state part alone), 0.05 eV for C (1%; 10 molecules; 0.03 eV in the final-state part alone) and 0.18 eV for Si (7%; 6 molecules; 0.11 eV in the final-state part alone). In tests on a few insulators and semiconductors, a line moved by 0.03 eV on average and 0.16 at most with the holes twice as far apart, at the same coverage (21 holes, in PBEsol); by 0.03 eV on average and 0.10 at most with a thicker slab (9 holes, in PBEsol); by 0.01 eV on average and 0.08 at most with a finer k-mesh (15 holes, in PBEsol); by 0.03 eV on average and 0.13 at most with a cutoff of 600 eV and exact projectors (9 holes, in r²SCAN). Between our thin slabs of one compound, the distance of the substrate's own lines from each other varies by up to about 0.4 eV (0.7 in SrTiO₃). No shift of a surface species from a free molecule was checked against measurements, and such a one also has the error of the face's vacuum level. The lines are for this coverage, and include the field of the species in the other cells. In three PBEsol tests outside metals, a quarter of the coverage moved a line by 0.14 to 0.37 eV, or 14 to 27% of the species' change to the vacuum level. A line also depends on its structure: bonds 0.02 Å shorter moved one molecule's Hf 4f by 0.22 eV.", "substrate": {"about": "Its own lines are of a hole on one atom near the clean slab's middle, which is only 4 Å under its outermost atoms, moved by their initial-state shifts to the mean of that element's atoms there.", "binding_energy_eV": {"Si 2p3/2": {"r²SCAN": 108.64, "HSE06": 108.69, "PBEsol": 108.4}, "O 1s": {"r²SCAN": 537.97, "HSE06": 537.95, "PBEsol": 537.94}}, "electronic_permittivity_in_the_slab's_middle_in_r²SCAN": 2.2, "change_of_the_vacuum_level_from_the_clean_face's_in_r²SCAN_eV": -0.19}, "lines": [{"line": "Al 2p3/2", "atom": "Al1", "which_is": "Al in Al(OEt)3, bonded to 3 O, and to O of the surface", "atoms_like_it_with_itself": 1, "bond_lengths_ang": {"O": [1.69, 1.73, 1.73], "surface O": [1.92]}, "height_over_the_clean_face's_outermost_heavy_atom_ang": 1.6, "binding_energy_eV": {"r²SCAN": 79.62, "HSE06": 79.6, "PBEsol": 79.45}, "shifts": [{"from": "free Al(OEt)3's Al bonded to 3 O", "eV": {"r²SCAN": -0.4, "HSE06": -0.45, "PBEsol": -0.43}, "initial-state_part_in_r²SCAN_eV": 0.25, "final-state_part_in_r²SCAN_eV": -0.65}], "in_r²SCAN": {"bader_charge_without_and_with_the_hole_e": [2.48, 2.95], "species'_gain_of_bader_electrons_with_the_hole": 0.13, "correction_for_the_hole's_images_already_included_eV": 2.24}}, {"line": "O 1s", "atom": "O2", "which_is": "O in Al(OEt)3, bonded to C and Al", "atoms_like_it_with_itself": 1, "bond_lengths_ang": {"C": [1.4], "Al": [1.69]}, "height_over_the_clean_face's_outermost_heavy_atom_ang": 2.9, "binding_energy_eV": {"r²SCAN": 536.58, "HSE06": 536.54, "PBEsol": 536.67}, "shifts": [{"from": "the substrate's own line", "eV": {"r²SCAN": -1.39, "HSE06": -1.41, "PBEsol": -1.27}, "initial-state_part_in_r²SCAN_eV": -1.5, "final-state_part_in_r²SCAN_eV": 0.11}, {"from": "free Al(OEt)3's O bonded to C and Al", "eV": {"r²SCAN": -0.63, "HSE06": -0.65, "PBEsol": -0.66}, "initial-state_part_in_r²SCAN_eV": -0.15, "final-state_part_in_r²SCAN_eV": -0.48}], "in_r²SCAN": {"bader_charge_without_and_with_the_hole_e": [-1.41, -0.77], "species'_gain_of_bader_electrons_with_the_hole": 0.07, "correction_for_the_hole's_images_already_included_eV": 2.34}}, {"line": "O 1s", "atom": "O3", "which_is": "O in Al(OEt)3, bonded to C and Al", "atoms_like_it_with_itself": 2, "bond_lengths_ang": {"C": [1.43], "Al": [1.73]}, "hydrogen_bonds": ["accepted from O, 1.74 Å from the H"], "height_over_the_clean_face's_outermost_heavy_atom_ang": 1.3, "binding_energy_eV": {"r²SCAN": 536.78, "HSE06": 536.74, "PBEsol": 536.89}, "shifts": [{"from": "the substrate's own line", "eV": {"r²SCAN": -1.19, "HSE06": -1.21, "PBEsol": -1.05}, "initial-state_part_in_r²SCAN_eV": -1.07, "final-state_part_in_r²SCAN_eV": -0.12}, {"from": "free Al(OEt)3's O bonded to C and Al", "eV": {"r²SCAN": -0.43, "HSE06": -0.45, "PBEsol": -0.44}, "initial-state_part_in_r²SCAN_eV": 0.28, "final-state_part_in_r²SCAN_eV": -0.71}], "in_r²SCAN": {"bader_charge_without_and_with_the_hole_e": [-1.37, -0.76], "species'_gain_of_bader_electrons_with_the_hole": 0.09, "range_of_the_like_atoms'_initial-state_shifts_from_this_one_eV": [0.0, 0.2], "correction_for_the_hole's_images_already_included_eV": 2.21}}, {"line": "C 1s", "atom": "C4", "which_is": "C in Al(OEt)3, bonded to 2 H, O and C", "atoms_like_it_with_itself": 3, "bond_lengths_ang": {"H": [1.1, 1.1], "O": [1.4], "C": [1.52]}, "height_over_the_clean_face's_outermost_heavy_atom_ang": 3.5, "binding_energy_eV": {"r²SCAN": 291.7, "HSE06": 291.72, "PBEsol": 291.67}, "shifts": [{"from": "free Al(OEt)3's C bonded to 2 H, O and C", "eV": {"r²SCAN": -0.33, "HSE06": -0.34, "PBEsol": -0.36}, "initial-state_part_in_r²SCAN_eV": 0.19, "final-state_part_in_r²SCAN_eV": -0.52}], "in_r²SCAN": {"bader_charge_without_and_with_the_hole_e": [0.61, -0.52], "species'_gain_of_bader_electrons_with_the_hole": 0.05, "range_of_the_like_atoms'_initial-state_shifts_from_this_one_eV": [-0.09, 0.22], "correction_for_the_hole's_images_already_included_eV": 2.39}}, {"line": "C 1s", "atom": "C5", "which_is": "C in Al(OEt)3, bonded to 3 H and C", "atoms_like_it_with_itself": 3, "bond_lengths_ang": {"H": [1.09, 1.09, 1.09], "C": [1.51]}, "height_over_the_clean_face's_outermost_heavy_atom_ang": 1.9, "binding_energy_eV": {"r²SCAN": 290.08, "HSE06": 290.09, "PBEsol": 290.06}, "shifts": [{"from": "free Al(OEt)3's C bonded to 3 H and C", "eV": {"r²SCAN": -0.42, "HSE06": -0.42, "PBEsol": -0.46}, "initial-state_part_in_r²SCAN_eV": 0.21, "final-state_part_in_r²SCAN_eV": -0.63}], "in_r²SCAN": {"bader_charge_without_and_with_the_hole_e": [0.11, -1.09], "species'_gain_of_bader_electrons_with_the_hole": 0.05, "range_of_the_like_atoms'_initial-state_shifts_from_this_one_eV": [-0.13, 0.18], "correction_for_the_hole's_images_already_included_eV": 2.25}}, {"line": "O 1s", "atom": "O6", "which_is": "surface O bonded to H and Si, and to Al of the species", "atoms_like_it_with_itself": 1, "bond_lengths_ang": {"H": [0.98], "Si": [1.68], "species Al": [1.92]}, "height_over_the_clean_face's_outermost_heavy_atom_ang": 0.0, "binding_energy_eV": {"r²SCAN": 539.93, "HSE06": 539.93, "PBEsol": 539.8}, "shifts": [{"from": "the substrate's own line", "eV": {"r²SCAN": 1.95, "HSE06": 1.98, "PBEsol": 1.85}, "initial-state_part_in_r²SCAN_eV": 1.68, "final-state_part_in_r²SCAN_eV": 0.27}], "in_r²SCAN": {"bader_charge_without_and_with_the_hole_e": [-1.54, null], "correction_for_the_hole's_images_already_included_eV": 2.1}}], "agreement_of_the_functionals": {"shifts_whose_sign_they_agree_on": 8, "shifts_whose_sign_they_disagree_on": 0, "their_mean_span": "0.07 eV, or 9% of the shifts' mean size"}, "clean_face's_top_atoms'_binding_energies_in_r²SCAN_eV": ["O bonded to H and Si, 0.3 Å deep: 538.52", "O bonded to 2 Si, 1.3 Å deep: 538.13", "O bonded to 2 Si, 1.9 Å deep: 538.04", "O bonded to 2 Si, 2.9 Å deep: 537.98"], "structure": {"about": "In Å, with z along the outward normal. The atoms with lines are numbered, and the rest of the species and the slab's nearest atoms follow.", "cell_ang": [[12.857, 0.0, 0.0], [-2.052, 12.692, 0.0], [0.0, 0.0, 23.0]], "atoms": ["Al1 0.00 0.00 0.00", "O2 1.12 0.00 1.27", "O3 -0.67 1.56 -0.33", "C4 1.94 -0.96 1.89", "C5 -1.84 -3.58 0.24", "O6 0.93 -0.49 -1.61", "C 1.18 3.15 -0.40", "C -0.12 2.75 0.26", "H 1.95 2.39 -0.24", "H 1.03 3.28 -1.47", "H 1.55 4.09 0.01", "H -0.86 3.54 0.14", "H 0.03 2.59 1.34", "C -1.57 -2.24 0.89", "O -1.14 -1.31 -0.10", "H -2.62 -3.49 -0.52", "H -2.17 -4.30 0.99", "H -0.94 -3.96 -0.25", "H -0.80 -2.33 1.66", "H -2.48 -1.85 1.37", "C 2.35 -2.08 0.95", "H 2.99 -2.80 1.46", "H 2.91 -1.69 0.10", "H 1.47 -2.62 0.58", "H 1.42 -1.38 2.76", "H 2.84 -0.45 2.27", "H 0.98 -1.47 -1.66", "H -2.17 -1.01 -1.23", "Si 1.20 0.27 -3.09", "H -2.08 2.18 -1.12", "O -2.74 -0.70 -1.99", "H 2.19 -3.79 -1.61", "O 1.26 4.64 -3.68", "O 1.39 -0.94 -4.14", "O -0.13 1.10 -3.41", "O 2.48 1.22 -2.96", "O -2.79 2.73 -1.54", "O 1.30 -3.74 -1.99", "O -2.95 -5.11 -2.94", "O -1.25 4.43 -2.93", "O 3.03 5.72 -1.97", "O 4.54 -3.68 -1.61", "Si 2.80 4.99 -3.42", "O -1.81 -2.74 -3.47", "O 3.61 3.59 -3.47", "H 3.92 5.66 -1.62", "Si -0.23 5.23 -3.88", "Si -2.52 3.42 -2.96", "Si -1.92 -4.29 -3.89", "O -0.44 -4.89 -3.66"]}, "run_times": ["the ground state of a slab in VASP, in PBEsol and then r²SCAN and then HSE06, with its answer to a field (137 atoms): 1,257 s on 16 vCPUs (AMD EPYC).", "a core hole of a slab in VASP, in PBEsol and then r²SCAN and then HSE06, 6 runs (137 atoms): 639 to 1,006 s each on 16 vCPUs (AMD EPYC, Intel Xeon)."]}